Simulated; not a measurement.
{"fragment": "SiH3CH3", "formula": "SiCH6", "covered_by": "Cl*, 14 in the cell, or 9.1 a nm²", "face": "NbSi₂(10-12)", "about": "Part of a network of reactions for the thermal atomic layer deposition of NbSi2 on itself. The slab was cut from the crystal at rev-vdW-DF2's lattice (a = 4.810, c = 6.607 Å), and is 7.6 Å thick, with its lowest 52% of atoms held and Si outermost. In rev-vdW-DF2 it had the lowest surface energy, by only 1 to 3%, of 24 endings of 6 low-index faces that aren't polar, each in its smallest cell, at chemical potentials midway between those of the film's equilibria with its two neighbouring solids. In rev-vdW-DF2's tests of this slab with Cl, CO and an adatom, a finer k-mesh than the energies' moved an energy of adsorption by up to 0.006 eV (0.5%), a wider cell (where the site was the same) by 0.01 eV (1.0%), and more held layers by 0.03 eV (2.5%), where the percentages are of those energies' mean size.", "method": "Plane-wave PAW DFT in our DFT code. rev-vdW-DF2 made the structures and vibrations, from starts that learned potentials proposed, and r²SCAN+rVV10, optB88-vdW and RPBE are single points on those structures. optB88-vdW is close kin to rev-vdW-DF2, so their agreement shows little. RPBE has no dispersion, so it binds large fragments too weakly, to the slab and to each other. A star marks what is adsorbed. Energies are electronic, with no zero-point energy unless they say so. PET-MAD ran with D3 dispersion. The slab is Nb27Si60, with its lowest 45 atoms held, in a cell of 1.53 nm² by 27.5 Å, with a dipole correction. Its k-mesh is 2×2 shifted for structures and 3×3 shifted for energies, which are extrapolated from a Gaussian smearing of 0.2 eV. Each energy had a search for lower electronic states. rev-vdW-DF2's also tested for a magnet, and the other methods have spin only where it found one. In a bond or a structure the slab's atoms are marked (s) and the layer's (l), and z is from the slab's highest atom under the layer alone. Atoms count as bonded within 1.22 times the sum of their covalent radii plus 0.1 Å, and hollows of different stacking aren't told apart. Wavenumbers are with the slab held still, so by the reduced mass the stretch of a bond to one of its atoms is too low, by up to about half where that atom is much the lighter. The layer is held still too, so the stretch of a heavy atom's bond to one of its light atoms can be several times too low. The layer's copies are spectators, and whatever the equation names is added to them. Every structure has that same count, which stay whole on the slab but are arranged anew, and its energy is taken against the layer alone, as its own search arranged it, which needn't be the lowest way. What is added can squeeze the spectators into the rest of a small cell, which can cost more than on a wide face at this coverage. Only a metal atom that is added, bare or in a complex, may bond to spectators, and not if one of its ligands is their like. Any other bond to one counts as another species, and so as another step. Whether such a layer would form, or last at a process's temperature, isn't tested here.", "the_layer_alone_in_rev-vdW-DF2": {"copies_by_their_bonds": {"Cl to 1 Nb and 1 Si": 9, "Cl to 1 Si": 4, "Cl to 2 Nb": 1}, "it_rebuilds_the_face": "It moves atoms of the slab by up to about 1.6 Å."}, "known_errors": ["Against 9 binding energies of H, O and small molecules on Ru, Rh and Ir, derived from measurements, the mean absolute error was 0.33 eV (29% of the mean size) in rev-vdW-DF2, 0.49 (43%) in r²SCAN+rVV10, 0.33 (29%) in optB88-vdW and 0.29 (25%) in RPBE. In rev-vdW-DF2, all of them were too strong. RPBE's error is mostly that of NH₃ and two alkanes, which it binds too weakly or not at all. In rev-vdW-DF2, 7 differences between them of over 0.2 eV (0.61 on average) were 25% off, and 100% had the right sign. So rev-vdW-DF2 missed our pass mark (0.2 eV and 25%, with differences under 50% off and 85% right in sign). Trends between faces are barely tested. No measured case had a halogen, a precursor or a large ligand, or was on Mo or a compound.", "That check is of clean faces. Among spectators only two values were checked, water's binding among O on Ru and CO's barrier to burning among O on Rh (with 0.44 of a layer, against the measured 0.5), and the mean absolute error was 0.18 eV (20% of the mean size) in rev-vdW-DF2, 0.33 (37%) in r²SCAN+rVV10, 0.18 (21%) in optB88-vdW and 0.27 (30%) in RPBE. These are too few for a pass.", "A lower arrangement may exist. A fragment that is no step's reactant has seldom had such a start.", "Of 161 random states and tops on covered faces, a search twice as long from another seed found one lower by over 0.1 eV for 29 (18%), by 1.12 eV at most, and only a higher one for 25. It found one for 1 of the 2 that had none.", "In 14 random cases with no spin in the narrower cells, VASP's r²SCAN+rVV10 gave the saddles' heights over their two ends within 0.008 eV of this program's on average (1.0% of their mean size), and 0.04 eV at worst."], "search": "The learned potential PET-MAD relaxed 112 starts, and then 192 changes to the lowest. The starts brought the free molecule down onto the layer or into a hole in it, or took its poses from the clean face, so a lower form may lie behind a barrier. Some were set aside, as it broke up (4 starts); one of the slab's atoms left its site (2 starts). Another learned potential relaxed the lowest again. DFT relaxed 6 of the proposed structures.", "reaction": "SiH3CH3(g) → SiH3CH3*", "its_energy_eV": {"covered": {"rev-vdW-DF2": -0.37, "r²SCAN+rVV10": -0.32, "optB88-vdW": -0.48, "RPBE": 0.17, "range": "0.65 eV, 194% of their mean size (0.16 eV without RPBE)", "signs": "differ, but only by RPBE's"}, "clean": {"rev-vdW-DF2": -0.85, "r²SCAN+rVV10": -0.91, "optB88-vdW": -0.7, "RPBE": -0.1}}, "rise_from_the_clean_face_eV": {"rev-vdW-DF2": 0.49, "r²SCAN+rVV10": 0.59, "optB88-vdW": 0.22, "RPBE": 0.26, "range": "0.37 eV, 95% of their mean size (0.37 eV without RPBE)", "signs": "agree"}, "entrance": {"about": "A rough estimate of what it costs to get through the layer. PET-MAD pressed the molecule through the layer onto the slab and lifted it off in several ways, and DFT relaxed only the highest point of the lowest one or two, with the height of its centre held and springs that keep its bonds from stretching far, which can raise it. A point whose layer then moved by over 0.8 Å is passed over, so the easiest way in may be lower. It lay 2.4 Å from the slab. That is no saddle, it includes any rearranging of the layer, and the factor has no entropy.", "above_the_free_molecule_eV": {"rev-vdW-DF2": 0.91, "r²SCAN+rVV10": 0.91, "optB88-vdW": 0.74, "RPBE": 1.67, "range": "0.93 eV, 88% of their mean size (0.17 eV without RPBE)", "signs": "agree"}, "°C": [200, 300, 400], "log10_Boltzmann_factor": {"rev-vdW-DF2": [-9.7, -8.0, -6.8], "r²SCAN+rVV10": [-9.7, -8.0, -6.8], "optB88-vdW": [-7.9, -6.5, -5.5], "RPBE": [-17.8, -14.7, -12.5], "range": [9.9, 8.2, 7.0], "range_without_RPBE": [1.8, 1.5, 1.3]}}, "in_rev-vdW-DF2": {"bonded": "it lies clear of the slab", "bonded_on_the_clean_face": "Si to 2 Nb and 1 Si; H to 1 Nb (×2)", "bonds_to_the_slab_Å": "none, and the nearest contact is 3.31 Å", "own_bonds_Å": {"C1–H2": 1.1, "C1–H3": 1.1, "C1–H4": 1.1, "C1–Si5": 1.88, "Si5–H6": 1.5, "Si5–H7": 1.49, "Si5–H8": 1.5}, "bader_charge_e": 0.01, "bader_charges_e": {"C1": -0.72, "H2": 0.02, "H3": 0.02, "H4": 0.02, "Si5": 2.66, "H6": -0.66, "H7": -0.66, "H8": -0.67}, "work_function_eV": {"the_layer_alone": 5.21, "with_it": 5.14}, "wavenumbers_cm-1": "29 36 62 64 90 153 242 506 518 684 856 858 912 933 935 1245 1409 1412 2144 2147 2160 2946 3022 3028", "to_the_nearest_spectators_Å": ["H8–Cl(l) 2.97", "H3–Cl(l) 3.06", "H2–Cl(l) 3.47"], "structure_Å": "C1 0.00 0.00 3.58; H2 0.43 0.83 2.99; H3 -1.05 -0.11 3.28; H4 0.03 0.29 4.64; Si5 0.94 -1.60 3.30; H6 2.39 -1.44 3.67; H7 0.37 -2.72 4.10; H8 0.90 -1.99 1.85; Cl(l) 0.15 -4.55 0.55; Cl(l) -2.33 0.46 0.57; Cl(l) 3.30 2.44 1.89"}, "notes": ["SiH3CH3* is bound differently on the clean face (Si to 2 Nb and 1 Si; H to 1 Nb (×2)), so the two faces' values are of unlike states."], "doubts": ["Some of these results are doubtful; see the notes after them."], "notes_on_the_results": {"doubts": ["SiH3CH3*, with the layer, moves an atom of the slab by about 1.57 Å, so it doesn't simply lie on the face as that was cut.", "In rev-vdW-DF2 2 of 6 starts of SiH3CH3* didn't stay as they were. The lowest of those became SiH2CH3* + H*, 0.27 eV above the given state, which may be short-lived."]}, "run_times": ["a search for a fragment's layers with the learned potential PET-MAD (107 atoms): 3,596 s on 16 vCPUs (AMD EPYC).", "anneals by molecular dynamics, and relaxations with a learned potential, and not DFT (101 atoms): 86 s on one shared H100.", "relaxations with a learned potential, and not DFT, 2 runs (101 to 109 atoms): 1 to 2 s each on one shared H100.", "rev-vdW-DF2 relaxation of a slab in our DFT code, 11 runs (101 to 109 atoms): 80 to 673 s each on 16 vCPUs (AMD EPYC, Intel Xeon).", "rev-vdW-DF2 single point on a slab in our DFT code, with a search for lower electronic states, 7 runs (101 to 109 atoms): 29 to 909 s each on 16 vCPUs (AMD EPYC, Intel Xeon).", "a search for a fragment's poses with the learned potential PET-MAD (95 atoms): 298 s on 16 vCPUs (Intel Xeon).", "a search for a fragment's poses among spectators with the learned potential PET-MAD (109 atoms): 1,732 s on 16 vCPUs (Intel Xeon).", "r²SCAN+rVV10 single point on a slab in our DFT code, with a search for lower electronic states, 4 runs (101 to 109 atoms): 156 to 216 s each on 16 vCPUs (AMD EPYC, Intel Xeon).", "optB88-vdW single point on a slab in our DFT code, with a search for lower electronic states, 4 runs (101 to 109 atoms): 52 to 201 s each on 16 vCPUs (AMD EPYC, Intel Xeon).", "RPBE single point on a slab in our DFT code, with a search for lower electronic states, 4 runs (101 to 109 atoms): 27 to 61 s each on 16 vCPUs (AMD EPYC).", "rev-vdW-DF2 force constants of an adsorbate by finite differences in our DFT code, 2 runs (109 atoms): 547 to 604 s each on 16 vCPUs (AMD EPYC).", "rev-vdW-DF2 relaxation with a molecule's height held in our DFT code, with the learned potential PET-MAD choosing the steps (109 atoms): 218 s on 16 vCPUs (Intel Xeon)."]}